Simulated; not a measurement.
{"formula": "MnCoZn2", "space_group": "I4/mmm", "property": "relaxed structure and formation energy", "method": {"name": "r²SCAN", "program": "dft", "known_error": "On magnetic metals in our tests, it missed measured formation enthalpies by 0.08 eV per atom and volumes by 2% on average. Its competing phases and elements may have used any of our builds. Put on one zero, their energies agreed within 0.13 meV per atom in nine of ten, but about one magnetic run in fifty ended in another state."}, "notes": ["A learned potential took the relaxation's first steps, and DFT finished it. No distortion of lower symmetry was looked for, except any that an order of spins or orbitals brings, so the crystal may be unstable against one.", "The hull is built from a list of measured and predicted phases of these elements, in the same method. Most of those were relaxed by a learned potential and then loosely by DFT, which in a few left the potential's cell as it was.", "In our tests the cohesive energies of 22 transition metals missed by 0.4 eV per atom on average, and a compound carries its elements' errors in proportion.", "The states at the Fermi level are averaged over about 0.1 eV.", "The formation energy is relative to antiferromagnetic δ-Mn (lower in r²SCAN than its usual form), ferromagnetic fcc Co (lower in r²SCAN than its usual form) and hcp Zn.", "r²SCAN puts the magnetic metals Cr, Fe and Co too low in energy beside many of their compounds, so one that has been made can seem unstable, most of all where that element is among its competing phases. In our tests, the formation energies of CoSb, Co₂P, Zr₂Co, HfCo₂, FeGe, FeSi and Cr₃Si lay about 0.1 to 0.2 eV per atom above measured ones, but those of Pt's alloys with Cr or Fe (CrPt₃, FePt, FePt₃ and Fe₃Pt) lay about as far below.", "r²SCAN can give a metal moments that are too large, or that the real one lacks, and can choose the wrong order."], "caution": "Some of these results are doubtful; see the notes after them.", "values": {"formation_energy_eV_per_atom": -0.135, "energy_above_hull_meV_per_atom": 0, "cohesive_energy_eV_per_atom": 2.86, "band_gap_eV": 0.0, "states_at_fermi_level_per_eV_per_atom": 0.28, "unenhanced_sommerfeld_coefficient_mJ_per_K2_per_mol_of_atoms": 0.67, "density_g_per_cm3": 7.96, "volume_Å3_per_atom": 12.76, "magnetic_order": "ferromagnetic", "kind_of_order_is_decided_in_this_method": true, "net_moment_μB_per_formula_unit": 5.01, "dimensions_of_bonding": 3, "is_polar": false, "nearest_neighbours_Å": {"Mn–Co": 2.58, "Zn–Zn": 2.58}, "neighbours": {"Mn": "4 Co at 2.58 Å and 8 Zn at 2.65 Å [cuboctahedron]", "Co": "4 Mn at 2.58 Å and 8 Zn at 2.65 Å [cuboctahedron]", "Zn": "4 Zn at 2.58 Å, 4 Mn at 2.65 Å and 4 Co at 2.65 Å [cuboctahedron]"}, "shortest_distances_of_other_pairs_Å": {"Mn–Mn": 3.65, "Co–Co": 3.65}, "lowest_mixture_of_other_formulas": [{"formula": "Mn2CoZn2", "space_group": "I4/mmm", "share_of_atoms": 0.625, "formation_energy_eV_per_atom": -0.162, "structure_is_from": "our own calculations"}, {"formula": "Co2Zn3", "space_group": "P4_132", "share_of_atoms": 0.273, "formation_energy_eV_per_atom": -0.069, "structure_is_from": "our own calculations"}, {"formula": "Co2Zn11", "space_group": "I-43m", "share_of_atoms": 0.102, "formation_energy_eV_per_atom": -0.065, "structure_is_from": "the Materials Project"}], "energy_above_that_mixture_meV_per_atom": -8}, "structure": {"cell": {"a": 3.651, "c": 7.661}, "sites": [["Mn", "2a", 0, 0, 0], ["Co", "2b", 0, 0, 0.5], ["Zn", "4d", 0, 0.5, 0.25]], "relaxed_in": "r²SCAN", "before_relaxation": {"source": "a calculated one from the Alexandria database", "space_group": "I4/mmm", "cell": {"a": 3.701, "c": 7.545}, "sites": [["Mn", "2a", 0, 0, 0], ["Co", "2b", 0, 0, 0.5], ["Zn", "4d", 0, 0.5, 0.25]]}}, "notes_on_the_results": {"notes": ["In a separate calculation of its elastic constants at 0 K, a strain lowered the structure's energy, so it came out mechanically unstable. These values are for it undistorted.", "Learned potentials relaxed some other structures of this formula and put them higher, and DFT didn't calculate them. The nearest is in space group Fm-3m, and is estimated to lie about 85 meV per atom higher.", "The relaxed crystal is itself among the listed phases, one from Alexandria."]}, "run_times": {"relaxation_and_ground_state": ["The learned potential PET-OMat, first guess at the structure, which DFT may not use (4 atoms): 8 s on 4 vCPUs (Intel Xeon).", "r²SCAN single point, 12 runs (spin-polarised): from 6 s (4 atoms, 200 k-points) to 23 s (16 atoms, 200 k-points, light settings) on 4 vCPUs (Intel Xeon), summing to 2.5 min.", "r²SCAN single point, 2 runs (16 atoms, spin-polarised, light settings): 9 s (150 k-points) and 17 s (216 k-points) on 16 vCPUs (Intel Xeon).", "r²SCAN relaxation (4 atoms, 800 k-points, spin-polarised, 6 steps): 18 s on 4 vCPUs (Intel Xeon).", "r²SCAN relaxation, 4 runs (spin-polarised): from 5 s (8 atoms, 384 k-points, 5 steps) to 15 s (8 atoms, 384 k-points, 6 steps) on 16 vCPUs, summing to 43 s.", "r²SCAN single point with band energies (4 atoms, 3,888 k-points, bands at 336 k-points, spin-polarised): 11 s on 16 vCPUs (Intel Xeon).", "Together these used 33 vCPU-minutes."]}}